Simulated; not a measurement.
{"formula": "ZrTi2Pd4As4", "space_group": "Pm", "property": "plasma frequency and Fermi velocity", "method": {"name": "r²SCAN", "program": "The DFT code and BoltzTraP2 26.3.1", "known_error": "In our tests on 28 metals, its plasma frequencies missed the measured ones by 13% in the median and were mostly too high, most of all in the magnets Fe and FeSn, at 1.7 and 2.6 times the measured."}, "notes": ["BoltzTraP2 interpolated the bands from 774 irreducible k-points. The sums over the Fermi surface are at 300 K, without spin–orbit coupling. The plasma frequency is Drude's, unscreened. All electrons are taken to have one mean free path λ, which isn't calculated. Correlations that make electrons heavier are left out."], "caution": "Some of these results are doubtful; see the notes after them.", "structure": {"cell": {"a": 6.523, "b": 3.852, "c": 7.579, "beta": 90.54}, "sites": [["Zr", "1a", 0, 0, 0], ["Ti", "1a", 0.4941, 0, 0.1353], ["Ti", "1b", 0.5738, 0.5, 0.5072], ["Pd", "1a", 0.4066, 0, 0.7565], ["Pd", "1a", 0.8935, 0, 0.3797], ["Pd", "1b", 0.1875, 0.5, 0.2633], ["Pd", "1b", 0.677, 0.5, 0.8801], ["As", "1a", 0.3067, 0, 0.4421], ["As", "1a", 0.8062, 0, 0.6903], ["As", "1b", 0.2823, 0.5, 0.9422], ["As", "1b", 0.7684, 0.5, 0.1998]], "relaxed_in": "r²SCAN", "starting_structure": "a calculated one from the Open Quantum Materials Database"}, "values": {"plasma_frequency_eV": 1.11, "rms_fermi_velocity_1e5_m_per_s": 2.2, "resistivity_times_mean_free_path_1e-16_ohm_m2": 94.9, "lowest_plasma_frequency_eV": 0.91, "highest_plasma_frequency_eV": 1.3, "resistivity_times_mean_free_path_along_best_axis_1e-16_ohm_m2": 74.3, "resistivity_times_mean_free_path_along_worst_axis_1e-16_ohm_m2": 148}, "ground_state": {"method": "r²SCAN", "program": "dft", "energy_above_hull_meV_per_atom": 14, "magnetic_order": "none"}, "notes_on_the_results": {"notes": ["The plasma frequency is 1.30 eV at 21° from [101], 1.09 along b and 0.91 at 13° from [10−1], with a root mean square of 1.11. On their own k-mesh, these sums have 0.17 states per eV and atom at the Fermi level.", "The resistivity times λ is 74.3 × 10⁻¹⁶ Ω m² at 23° from [101], 87.7 along b and 148 at 15° from [10−1], with a harmonic mean of 94.9.", "In this method it has few carriers, whose number rests on a slight overlap of the bands, so these figures are only rough."]}, "run_times": {"this_property": ["r²SCAN single point with band energies, 5 runs (11 atoms, 240 k-points): from 12 s (bands at 110 k-points) to 47 s (bands at 320 k-points) on 16 vCPUs (AMD EPYC), summing to 3.0 min.", "BoltzTraP2, band interpolation and Boltzmann transport, 3 runs (11 atoms): from 3 s (4 bands, 110 irreducible k-points) to 4 s (5 bands, 774 irreducible k-points) on 4 vCPUs (AMD EPYC), summing to 10 s.", "Together these used 49 vCPU-minutes."]}}